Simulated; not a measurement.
{"formula": "C22H26Br2CuN2O4", "space_group": "P-1", "property": "effective masses", "method": {"name": "r²SCAN+rVV10 without spin–orbit coupling or phonons, as the bare bands' conductivity masses, averaged over each edge's carriers at 300 K", "program": "The DFT code and BoltzTraP2 26.3.1"}, "notes": ["A carrier's mass is the harmonic mean over directions.", "The distance to the next band is the least at one k-point, among the states within 0.1 eV of the edge.", "A density-of-states mass is that of one band with both spins which would hold as many carriers.", "The moments are held in their order, which a real crystal may have lost at 300 K. Another order, even of nearly the same energy, can halve or double a heavy mass.", "Values are capped at 50 mₑ. A heavier mass is only rough, and the interpolation's noise can make it far too light.", "Coordinates of k are in the reciprocal axes of the conventional cell.", "The remaining notes are on the crystal's structure and ground state.", "r²SCAN binds monovalent Cu in oxides too weakly against divalent Cu and the metal, by about 0.1 eV for each Cu atom in our test against measurement. So it makes Cu₂O unstable against CuO and Cu, though the real one is stable.", "Without a U, the gap in r²SCAN+rVV10 of a compound with moments on an open d shell can be several times too narrow.", "r²SCAN+rVV10 can choose the wrong magnetic order, or give one to a crystal that really has none."], "caution": "Some of these results are doubtful; see the notes after them.", "structure": {"cell": {"a": 5.701, "b": 8.845, "c": 11.903, "alpha": 72.16, "beta": 81.89, "gamma": 72.08}, "sites": [["N", "2i", 0.0029, 0.7723, 0.024], ["H", "2i", -0.0066, 0.8094, 0.4672], ["H", "2i", 0.0574, 0.3763, 0.4403], ["H", "2i", 0.051, 0.0823, 0.3517], ["H", "2i", 0.0977, 0.2727, 0.2629], ["H", "2i", 0.1119, 0.5228, 0.0963], ["H", "2i", 0.1347, 0.7968, 0.7697], ["H", "2i", 0.1696, 0.3898, 0.6393], ["H", "2i", 0.2104, 0.6191, 0.4624], ["H", "2i", 0.2624, 0.1421, 0.0729], ["H", "2i", 0.3072, 0.923, 0.5019], ["H", "2i", 0.4127, 0.3784, 0.2288], ["H", "2i", 0.4647, 0.2608, 0.5073], ["H", "2i", 0.5156, 0.8174, 0.6147], ["Cu", "1a", 0, 0, 0], ["C", "2i", 0.0426, 0.7913, 0.6972], ["C", "2i", 0.0855, 0.6859, 0.5211], ["C", "2i", 0.1415, 0.6408, 0.0912], ["C", "2i", 0.2265, 0.7, 0.6161], ["C", "2i", 0.3104, 0.3853, 0.6934], ["C", "2i", 0.3271, 0.6407, 0.1614], ["C", "2i", 0.3644, 0.53, 0.6919], ["C", "2i", 0.3796, 0.7884, 0.1613], ["C", "2i", 0.4077, 0.8, 0.5534], ["C", "2i", 0.4349, 0.2336, 0.7641], ["C", "2i", 0.4569, 0.4872, 0.2334], ["O", "2i", 0.1717, 0.2557, 0.0304], ["O", "2i", 0.2706, 0.9355, 0.0969], ["Br", "2i", 0.3502, 0.0422, 0.7634]], "relaxed_in": "r²SCAN+rVV10", "starting_structure": "a measured one from the Crystallography Open Database"}, "values": {"electron_mass_mₑ": 14, "electron_masses_by_direction_mₑ": {"along b": 4.7, "at 20° from the normal to the bc plane": "over 50", "at 17° from the normal to the ab plane": "over 50"}, "electron_density_of_states_mass_mₑ": 8.6, "effective_density_of_conduction_states_at_300_K_per_cm3": 6.4e+20, "conduction_bottom_at": "zone-boundary point k = (0, 0, 0.5)", "distance_to_the_next_conduction_band_of_its_spin_eV": 0.88, "distance_to_the_conduction_bottom_of_the_other_spin_eV": 0.89, "hole_mass_mₑ": 12, "hole_masses_by_direction_mₑ": {"at 15° from [1−11]": 6.1, "at 7° from [1−1−1]": 18, "at 21° from [110]": 27}, "hole_density_of_states_mass_mₑ": 7.2, "effective_density_of_valence_states_at_300_K_per_cm3": 4.8e+20, "valence_top_at": "near k = (0.23, 0.32, 0.48)", "distance_to_the_next_valence_band_of_its_spin_eV": 0.0, "distance_to_the_valence_top_of_the_other_spin_eV": 0.07}, "ground_state": {"method": "r²SCAN+rVV10", "program": "dft", "energy_above_hull_meV_per_atom": 258, "magnetic_order": "ferromagnetic", "kind_of_order_is_decided_in_this_method": false}, "notes_on_the_results": {"notes": ["Electrons, whose edge lies at the zone-boundary point k = (0, 0, 0.5): 4.69 mₑ along b, 3200 at 20° from the normal to the bc plane and 12000 at 17° from the normal to the ab plane, with a harmonic mean of 14.0. Their density-of-states mass, that of one band with both spins which would hold as many carriers as all their valleys do, is 8.62 mₑ. At the edge's own wavevector, the next band of its spin lies 1.19 eV higher. Among the states within 0.1 eV of the edge, that vertical distance falls to about 0.88 eV. The other spin's edge lies about 0.89 eV higher.", "HSE06 puts the conduction bottom near k = (0.13, 0.08, 0.37), so the electrons' masses may differ from these.", "HSE06 puts the valence top near k = (0.13, 0.08, 0.37), so the holes' masses may differ from these.", "The gap of these bands, 1.60 eV, is well under HSE06's, 3.21, but HSE06 can overstate the gaps of such compounds, so either may be the nearer.", "The remaining notes are on the crystal's structure and ground state.", "The magnetic order is undecided, since the lowest states are too close to rank with confidence.", "The gap depends on the order: in r²SCAN+rVV10 and on the same k-points, another state, with opposed spins and no net moment, has a gap that is 0.05 eV wider."], "on_the_method": {"known_error": "We have no test on magnets or on crystals of molecules or on bands as narrow as its electrons' and holes', whose masses depend strongly on the functional, and whose real carriers often hop as small polarons."}}, "run_times": {"this_property": ["r²SCAN+rVV10 single point with band energies, 6 runs (57 atoms, 96 k-points, spin-polarised): from 27 s (bands at 2 k-points) to 2.6 min (bands at 202 k-points) on 16 vCPUs, summing to 9.0 min.", "BoltzTraP2, band interpolation and Boltzmann transport (57 atoms, 6 bands, 520 irreducible k-points): 6 s on 4 vCPUs (AMD EPYC).", "Together these used 2.4 vCPU-hours."]}}